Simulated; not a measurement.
{"formula": "CaMg2In4", "space_group": "I4/mmm", "property": "optical response and colour of a metal", "method": {"name": "r²SCAN", "program": "dft", "known_error": "In our tests on 21 metals, its reflectance near 633 nm missed the measured one by 4 percentage points in the median, but by 19 to 28 in copper, TiN and AuAl₂, and in an earlier test by 38 in VN."}, "notes": ["The spectrum is that of independent particles, without local fields or spin–orbit coupling. The free electrons' damping isn't calculated, but taken as 0.1 eV. The transitions between bands are smeared by 0.1 eV, and their lifetimes, which would smooth peaks and dips, are left out.", "A reflectance is a flat surface's at normal incidence, and the colour is that of its mirror reflection in daylight. They and ε are means over polarisations. The film is free-standing and has that mean ε, and the sunlight is AM1.5G. The sphere is far smaller than the wavelength, and a value for a range is a mean over photon energy. The dip is the lowest clear local minimum from 390 to 750 nm, and its place is only rough.", "The lowest plasmon is taken as the first energy at which ε₁ rises through zero with an ε₂ under 2, or under 5 if that zero is sharp. The strongest peak of energy loss can lie far higher. Over 8 eV ε₁ often grazes zero, so the plasmon can be many eV wide, and another zero could have counted. Its energy hasn't been tested against measurement."], "values": {"unscreened_plasma_energy_of_free_electrons_eV": 6.26, "least_unscreened_plasma_energy_over_polarisations_eV": 6.19, "polarisation_of_plasmon_and_onset": "none, as they are those of the mean ε", "lowest_plasmon_eV": 11.36, "interband_onset_eV": null, "reflectance_percent": {"450 nm": 71, "550 nm": 70, "633 nm": 69, "650 nm": 68}, "permittivity_at_633_nm": {"ε1": -14, "ε2": 26}, "dip_in_reflectance": {"wavelength_nm": 670, "reflectance_percent": 68}, "interband_ε2": {"0.5 eV": 83, "0.75 eV": 58, "1 eV": 42, "1.25 eV": 31, "1.5 eV": 24, "2 eV": 24, "3 eV": 11, "5 eV": 2.6}, "plasmonic_quality_−ε1/ε2_at_633_nm": 0.55, "colour_CIELAB": {"L*": 87, "a*": 0, "b*": -1, "C*": 1}, "sunlight_absorbed_by_an_opaque_piece_percent": 25, "daylight_through_a_10_nm_film_percent": 17, "width_of_hyperbolic_range_eV": 0.0, "absorption_of_a_small_sphere_in_water_um2_per_um3": {"400 to 700 nm": 11, "700 to 1350 nm": 3.5}, "mean_interband_ε2_from_800_to_2500_nm": 45}, "structure": {"cell": {"a": 7.687, "c": 5.903}, "sites": [["Ca", "2a", 0, 0, 0], ["Mg", "4d", 0, 0.5, 0.25], ["In", "8h", 0.3011, 0.3011, 0]], "relaxed_in": "r²SCAN", "starting_structure": "a calculated one from the Alexandria database"}, "ground_state": {"method": "r²SCAN", "program": "dft", "energy_above_hull_meV_per_atom": 65, "magnetic_order": "none"}, "notes_on_the_results": {"notes": ["The free electrons' plasma energy is 6.26 eV (6.2 across c and 6.4 along c). With the transitions between bands, the lowest plasmon lies at 11.36 eV, where the mean ε₁ rises through zero and ε₂, with the free electrons' part, is 0.11.", "The mean ε₂ of the transitions between bands is already over 1 at 0.3 eV, the lowest energy that is looked at, so no onset is given. A clear window, in which it stays under 1 just above the plasmon, is looked for only where the plasmon lies under 5 eV.", "The absorption of a small sphere of it in water has no strong, clear peak between 0.5 and 5 eV, but rises to 130 μm² per μm³ by 5 eV. The sphere's plasmon needs ε₁ near −3.5 and a small ε₂."]}, "run_times": {"this_property": ["r²SCAN single point with independent-particle optics (7 atoms, 320 k-points, 80-point k-mesh for the optics, 97 bands, k·p interpolation between the k-points): 33 s on 4 vCPUs (AMD EPYC)."]}}